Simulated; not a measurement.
{"formula": "C26H31NO4", "space_group": "P1", "property": "electric field gradients and quadrupole couplings", "method": {"name": "r²SCAN+rVV10", "program": "dft", "known_error": "In our tests on 74 crystals, 83 quadrupole couplings of various elements lay typically 10% from the measured ones, and within 25% four times in five, though small ones can be far off."}, "notes": ["The gradients are for atoms at rest. Vzz is the tensor's principal value of largest size. A coupling is the size of eQVzz/h, for the isotope's tabulated quadrupole moment Q (Stone, IAEA, INDC(NDS)-0833, 2021). A site's number counts its element's sites in the structure's order.", "Our tests had no ²H, and no ¹⁴N in a molecule. Where water or a CH₃, NH₃ or NH₄ group turns, a measured coupling is an average, and can be far smaller.", "The remaining notes are on the crystal's structure and ground state.", "In a crystal of molecules, the gap in r²SCAN+rVV10 was typically 35 to 45% narrower than by G₀W₀ in our tests."], "caution": "Some of these results are doubtful; see the notes after them.", "values": {"sites": {"C1": {"Vzz_1e21_V_per_m2": 0.52, "asymmetry": 0.85}, "C2": {"Vzz_1e21_V_per_m2": -2.62, "asymmetry": 0.95}, "C3": {"Vzz_1e21_V_per_m2": 0.47, "asymmetry": 0.24}, "C4": {"Vzz_1e21_V_per_m2": 2.99, "asymmetry": 0.18}, "C5": {"Vzz_1e21_V_per_m2": 2.92, "asymmetry": 0.15}, "C6": {"Vzz_1e21_V_per_m2": -0.87, "asymmetry": 0.48}, "C7": {"Vzz_1e21_V_per_m2": -1.01, "asymmetry": 0.98}, "C8": {"Vzz_1e21_V_per_m2": 4.6, "asymmetry": 0.32}, "C9": {"Vzz_1e21_V_per_m2": 2.73, "asymmetry": 0.32}, "C10": {"Vzz_1e21_V_per_m2": 2.9, "asymmetry": 0.2}, "C11": {"Vzz_1e21_V_per_m2": -3.38, "asymmetry": 0.35}, "C12": {"Vzz_1e21_V_per_m2": 3.12, "asymmetry": 0.09}, "C13": {"Vzz_1e21_V_per_m2": 3.27, "asymmetry": 0.17}, "C14": {"Vzz_1e21_V_per_m2": 2.96, "asymmetry": 0.14}, "C15": {"Vzz_1e21_V_per_m2": 2.31, "asymmetry": 0.24}, "C16": {"Vzz_1e21_V_per_m2": 4.32, "asymmetry": 0.17}, "C17": {"Vzz_1e21_V_per_m2": 2.3, "asymmetry": 0.36}, "C18": {"Vzz_1e21_V_per_m2": -0.66, "asymmetry": 0.62}, "C19": {"Vzz_1e21_V_per_m2": 1.99, "asymmetry": 0.18}, "C20": {"Vzz_1e21_V_per_m2": 0.5, "asymmetry": 0.58}, "C21": {"Vzz_1e21_V_per_m2": 2.3, "asymmetry": 0.25}, "C22": {"Vzz_1e21_V_per_m2": 4.49, "asymmetry": 0.07}, "C23": {"Vzz_1e21_V_per_m2": 1.89, "asymmetry": 0.32}, "C24": {"Vzz_1e21_V_per_m2": 2.12, "asymmetry": 0.4}, "C25": {"Vzz_1e21_V_per_m2": -3.14, "asymmetry": 0.45}, "C26": {"Vzz_1e21_V_per_m2": 2.04, "asymmetry": 0.38}, "H1": {"Vzz_1e21_V_per_m2": 2.9, "asymmetry": 0.06, "isotope": "2H", "quadrupole_coupling_size_MHz": 0.2, "highest_NQR_line_MHz": 0.153}, "H2": {"Vzz_1e21_V_per_m2": 2.67, "asymmetry": 0.04, "isotope": "2H", "quadrupole_coupling_size_MHz": 0.185, "highest_NQR_line_MHz": 0.141}, "H3": {"Vzz_1e21_V_per_m2": 2.8, "asymmetry": 0.03, "isotope": "2H", "quadrupole_coupling_size_MHz": 0.194, "highest_NQR_line_MHz": 0.147}, "H4": {"Vzz_1e21_V_per_m2": 2.66, "asymmetry": 0.05, "isotope": "2H", "quadrupole_coupling_size_MHz": 0.183, "highest_NQR_line_MHz": 0.14}, "H5": {"Vzz_1e21_V_per_m2": 2.91, "asymmetry": 0.1, "isotope": "2H", "quadrupole_coupling_size_MHz": 0.201, "highest_NQR_line_MHz": 0.156}, "H6": {"Vzz_1e21_V_per_m2": 2.87, "asymmetry": 0.06, "isotope": "2H", "quadrupole_coupling_size_MHz": 0.198, "highest_NQR_line_MHz": 0.152}, "H7": {"Vzz_1e21_V_per_m2": 2.56, "asymmetry": 0.05, "isotope": "2H", "quadrupole_coupling_size_MHz": 0.177, "highest_NQR_line_MHz": 0.135}, "H8": {"Vzz_1e21_V_per_m2": 2.72, "asymmetry": 0.06, "isotope": "2H", "quadrupole_coupling_size_MHz": 0.188, "highest_NQR_line_MHz": 0.144}, "H9": {"Vzz_1e21_V_per_m2": 2.64, "asymmetry": 0.06, "isotope": "2H", "quadrupole_coupling_size_MHz": 0.183, "highest_NQR_line_MHz": 0.14}, "H10": {"Vzz_1e21_V_per_m2": 2.83, "asymmetry": 0.06, "isotope": "2H", "quadrupole_coupling_size_MHz": 0.196, "highest_NQR_line_MHz": 0.149}, "H11": {"Vzz_1e21_V_per_m2": 2.77, "asymmetry": 0.06, "isotope": "2H", "quadrupole_coupling_size_MHz": 0.191, "highest_NQR_line_MHz": 0.146}, "H12": {"Vzz_1e21_V_per_m2": 2.74, "asymmetry": 0.06, "isotope": "2H", "quadrupole_coupling_size_MHz": 0.189, "highest_NQR_line_MHz": 0.145}, "H13": {"Vzz_1e21_V_per_m2": 2.61, "asymmetry": 0.04, "isotope": "2H", "quadrupole_coupling_size_MHz": 0.18, "highest_NQR_line_MHz": 0.137}, "H14": {"Vzz_1e21_V_per_m2": 2.73, "asymmetry": 0.08, "isotope": "2H", "quadrupole_coupling_size_MHz": 0.188, "highest_NQR_line_MHz": 0.145}, "H15": {"Vzz_1e21_V_per_m2": 3.42, "asymmetry": 0.15, "isotope": "2H", "quadrupole_coupling_size_MHz": 0.237, "highest_NQR_line_MHz": 0.186}, "H16": {"Vzz_1e21_V_per_m2": 2.87, "asymmetry": 0.06, "isotope": "2H", "quadrupole_coupling_size_MHz": 0.198, "highest_NQR_line_MHz": 0.152}, "H17": {"Vzz_1e21_V_per_m2": 2.66, "asymmetry": 0.08, "isotope": "2H", "quadrupole_coupling_size_MHz": 0.184, "highest_NQR_line_MHz": 0.141}, "H18": {"Vzz_1e21_V_per_m2": 2.58, "asymmetry": 0.06, "isotope": "2H", "quadrupole_coupling_size_MHz": 0.178, "highest_NQR_line_MHz": 0.136}, "H19": {"Vzz_1e21_V_per_m2": 2.74, "asymmetry": 0.09, "isotope": "2H", "quadrupole_coupling_size_MHz": 0.189, "highest_NQR_line_MHz": 0.146}, "H20": {"Vzz_1e21_V_per_m2": 2.77, "asymmetry": 0.04, "isotope": "2H", "quadrupole_coupling_size_MHz": 0.191, "highest_NQR_line_MHz": 0.145}, "H21": {"Vzz_1e21_V_per_m2": 2.68, "asymmetry": 0.08, "isotope": "2H", "quadrupole_coupling_size_MHz": 0.185, "highest_NQR_line_MHz": 0.143}, "H22": {"Vzz_1e21_V_per_m2": 2.77, "asymmetry": 0.01, "isotope": "2H", "quadrupole_coupling_size_MHz": 0.191, "highest_NQR_line_MHz": 0.144}, "H23": {"Vzz_1e21_V_per_m2": 2.72, "asymmetry": 0.01, "isotope": "2H", "quadrupole_coupling_size_MHz": 0.188, "highest_NQR_line_MHz": 0.141}, "H24": {"Vzz_1e21_V_per_m2": 2.61, "asymmetry": 0.04, "isotope": "2H", "quadrupole_coupling_size_MHz": 0.18, "highest_NQR_line_MHz": 0.137}, "H25": {"Vzz_1e21_V_per_m2": 2.83, "asymmetry": 0.08, "isotope": "2H", "quadrupole_coupling_size_MHz": 0.195, "highest_NQR_line_MHz": 0.151}, "H26": {"Vzz_1e21_V_per_m2": 2.83, "asymmetry": 0.09, "isotope": "2H", "quadrupole_coupling_size_MHz": 0.195, "highest_NQR_line_MHz": 0.151}, "H27": {"Vzz_1e21_V_per_m2": 2.94, "asymmetry": 0.09, "isotope": "2H", "quadrupole_coupling_size_MHz": 0.203, "highest_NQR_line_MHz": 0.157}, "H28": {"Vzz_1e21_V_per_m2": 2.61, "asymmetry": 0.02, "isotope": "2H", "quadrupole_coupling_size_MHz": 0.18, "highest_NQR_line_MHz": 0.136}, "H29": {"Vzz_1e21_V_per_m2": 2.73, "asymmetry": 0.03, "isotope": "2H", "quadrupole_coupling_size_MHz": 0.189, "highest_NQR_line_MHz": 0.143}, "H30": {"Vzz_1e21_V_per_m2": 2.88, "asymmetry": 0.05, "isotope": "2H", "quadrupole_coupling_size_MHz": 0.199, "highest_NQR_line_MHz": 0.152}, "H31": {"Vzz_1e21_V_per_m2": 2.67, "asymmetry": 0.08, "isotope": "2H", "quadrupole_coupling_size_MHz": 0.185, "highest_NQR_line_MHz": 0.142}, "O1": {"Vzz_1e21_V_per_m2": -19.3, "asymmetry": 0.91, "isotope": "17O", "quadrupole_coupling_size_MHz": 11.9, "highest_NQR_line_MHz": 3.21}, "O2": {"Vzz_1e21_V_per_m2": 16.7, "asymmetry": 0.98, "isotope": "17O", "quadrupole_coupling_size_MHz": 10.3, "highest_NQR_line_MHz": 2.74}, "O3": {"Vzz_1e21_V_per_m2": 17.1, "asymmetry": 0.73, "isotope": "17O", "quadrupole_coupling_size_MHz": 10.6, "highest_NQR_line_MHz": 2.92}, "O4": {"Vzz_1e21_V_per_m2": 17.6, "asymmetry": 0.72, "isotope": "17O", "quadrupole_coupling_size_MHz": 10.9, "highest_NQR_line_MHz": 3.02}, "N": {"Vzz_1e21_V_per_m2": -10.7, "asymmetry": 0.02, "Vzz_axis": "at 72° to its shortest bond (to C)", "isotope": "14N", "quadrupole_coupling_size_MHz": 5.29, "highest_NQR_line_MHz": 3.99}}}, "structure": {"cell": {"a": 7.494, "b": 8.34, "c": 9.855, "alpha": 80.06, "beta": 67.92, "gamma": 65.34}, "sites": [["C", "1a", 0, 0, 0], ["C", "1a", 0.0083, 0.1731, 0.1854], ["C", "1a", 0.0093, 0.0131, 0.8398], ["C", "1a", 0.1167, 0.7803, 0.5399], ["C", "1a", 0.1459, 0.6219, 0.6182], ["C", "1a", 0.1847, 0.8286, 0.0082], ["C", "1a", 0.2189, -0.0036, 0.7302], ["C", "1a", 0.2234, 0.9571, 0.3127], ["C", "1a", 0.2428, 0.7852, 0.3942], ["C", "1a", 0.3012, 0.4658, 0.5512], ["C", "1a", 0.3948, 0.9108, 0.7613], ["C", "1a", 0.395, 0.6278, 0.3271], ["C", "1a", 0.3985, 0.8262, 0.9076], ["C", "1a", 0.4248, 0.4683, 0.4053], ["C", "1a", 0.4577, 0.3243, 0.8877], ["C", "1a", 0.6108, 0.9451, 0.5206], ["C", "1a", 0.6085, 0.1487, 0.066], ["C", "1a", 0.7875, 0.9877, 0.0936], ["C", "1a", 0.836, 0.1806, 0.8152], ["C", "1a", 0.8803, 0.337, 0.8342], ["C", "1a", 0.8971, 0.4839, 0.026], ["C", "1a", 0.8921, 0.4941, 0.4457], ["C", "1a", 0.9211, 0.488, 0.158], ["C", "1a", 0.9277, 0.3278, 0.9717], ["C", "1a", 0.9697, 0.3335, 0.2411], ["C", "1a", 0.9929, 0.1676, 0.0487], ["H", "1a", 0.0487, 0.6197, 0.7317], ["H", "1a", 0.1609, 0.7231, 0.9735], ["H", "1a", 0.1873, 0.7951, 0.1193], ["H", "1a", 0.2134, 0.0541, 0.3799], ["H", "1a", 0.2233, 0.0496, 0.6209], ["H", "1a", 0.3246, 0.3425, 0.6133], ["H", "1a", 0.3563, 0.9369, 0.2115], ["H", "1a", 0.3169, 0.2955, 0.9355], ["H", "1a", 0.428, 0.4442, 0.9393], ["H", "1a", 0.4933, 0.6309, 0.2139], ["H", "1a", 0.4865, 0.3517, 0.7707], ["H", "1a", 0.4603, 0.1333, 0.1227], ["H", "1a", 0.5052, 0.687, 0.8869], ["H", "1a", 0.5338, 0.0889, 0.5162], ["H", "1a", 0.5489, 0.9768, 0.9123], ["H", "1a", 0.5467, 0.3474, 0.3524], ["H", "1a", 0.5414, 0.8868, 0.4729], ["H", "1a", 0.5944, 0.268, 0.1099], ["H", "1a", 0.7766, 0.9064, 0.4597], ["H", "1a", 0.7519, 0.4621, 0.8295], ["H", "1a", 0.7338, 0.5737, 0.4449], ["H", "1a", 0.7692, 0.9775, 0.2098], ["H", "1a", 0.7828, 0.869, 0.0646], ["H", "1a", 0.8392, 0.185, 0.7023], ["H", "1a", 0.8421, 0.6075, 0.9677], ["H", "1a", 0.8899, 0.4646, 0.5579], ["H", "1a", 0.8899, 0.6124, 0.1994], ["H", "1a", 0.9742, 0.9021, 0.8266], ["H", "1a", 1.0146, 0.3394, 0.7385], ["H", "1a", 0.9963, 0.9019, 0.5921], ["H", "1a", 0.9943, 0.5658, 0.3905], ["O", "1a", 0.0353, 0.0249, 0.2745], ["O", "1a", 0.4794, 0.9015, 0.9781], ["O", "1a", 0.5921, 0.8826, 0.6669], ["O", "1a", 0.9697, 0.3281, 0.3799], ["N", "1a", 0.634, 0.173, 0.9097]], "relaxed_in": "r²SCAN+rVV10", "starting_structure": "a measured one from the Crystallography Open Database"}, "ground_state": {"method": "r²SCAN+rVV10", "program": "dft", "energy_above_hull_meV_per_atom": 189, "magnetic_order": "none"}, "notes_on_the_results": {"notes": ["By Löwdin's projections, N's p orbital along the axis of Vzz holds 1.67 electrons, and the two across it 1.13 each on average. These counts move charge from anions to cations, so they compare only between sites with like neighbours, and to about 0.03 electron. In our tests such counts followed large changes of a gradient, but not always those of about 10%.", "Where the asymmetry is near 1, Vzz's sign and axis say little.", "The remaining notes are on the crystal's structure and ground state.", "Its volume ends 5% smaller than in the measured structure from which it began. The calculation leaves out thermal and zero-point expansion."]}, "run_times": {"this_property": ["r²SCAN+rVV10 single point with electric field gradients (62 atoms, 80 k-points): 36 s on 16 vCPUs (AMD EPYC).", "r²SCAN+rVV10 single point (62 atoms, 80 k-points): 59 s on 16 vCPUs (AMD EPYC).", "Together these used 25 vCPU-minutes."]}}